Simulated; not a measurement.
{"formula": "Ni5IrGe2", "space_group": "Pbam", "property": "Bader charges", "method": {"name": "r²SCAN, with Bader's analysis of the density", "program": "our DFT code", "known_error": "In our tests on over 100 crystals, our DFT code's and VASP's mean charges of an element differed by 0.01 e in the median, and by about 0.3 e at most, in perchlorates, where our DFT code's match a calculation with all the electrons."}, "notes": ["A Bader charge is not an oxidation state: in a salt it's usually smaller, and in an alloy it also counts how the atoms share the space.", "Our own script averages the atoms' charges, and gives any maximum of the density on a bond between two like atoms of a non-metal or metalloid to those atoms.", "Electrons between the atoms, as in an electride, count as an atom's unless the density has a maximum there.", "The values leave out spin–orbit coupling."], "caution": "The crystal's structure or ground state is in some doubt; see the notes after the results.", "structure": {"cell": {"a": 5.128, "b": 10.201, "c": 3.572}, "sites": [["Ni", "2a", 0, 0, 0], ["Ni", "4g", 0.0131, 0.247, 0], ["Ni", "4h", 0.236, 0.8691, 0.5], ["Ir", "2c", 0, 0.5, 0], ["Ge", "4h", 0.2487, 0.1265, 0.5]], "relaxed_in": "r²SCAN", "starting_structure": "a calculated one from the Alexandria database"}, "values": {"mean_charges_e": {"Ni": 0.01, "Ir": -0.75, "Ge": 0.36}, "mean_basin_volumes_Å3": {"Ni": 10.6, "Ir": 16.6, "Ge": 12.0}}, "ground_state": {"method": "r²SCAN", "program": "our DFT code", "energy_above_hull_meV_per_atom": 25, "magnetic_order": "ferromagnetic"}, "notes_on_the_results": {"notes": ["The remaining notes are on the crystal's structure and ground state.", "DFT often gives a metal weak moments that the real one lacks, so this one's may not be real."]}, "run_times": {"this_property": ["Our DFT code, r²SCAN single point with Bader charges (16 atoms, 480 k-points, spin-polarised): 76 s on 16 vCPUs (AMD EPYC)."]}}